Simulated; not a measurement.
{"property": "energy of a planar fault", "host": "GaP", "host_structure": "zinc-blende", "fault": "antiphase boundary on (1 1 0)", "condition": "−2% of biaxial strain", "series": ["The antiphase boundary on (1 1 0) in zinc-blende GaP, by biaxial strain"], "definition": "The energy is the excess over the perfect crystal, for each unit of the fault's area. The two elements change places across the boundary, so that as built like atoms bond, as many of each. As it relaxed, its two sides moved 0.4 Å sideways from the ideal structure's. The strain lies in the fault's plane, and the crystal is free along the normal.", "method": "r²SCAN, with plane waves and PAW, in a periodic cell of 60 atoms with no vacuum, and two boundaries in its 59 Å. Its structure was searched for in the unstrained neutral crystal. The learned potential PET-MAD relaxed 4 shaken starts, and 4 in cells doubled in the plane. r²SCAN relaxed the ideal structure, the potential's lowest and a shake of the best, with the atoms and the cell's third vector free. No atom was added or removed. The best was then shaken and relaxed again with the biaxial strain, so a quite different form that this favours would be missed. The plane waves faded out smoothly about a cutoff of 360 eV, with Gaussian smearing of 0.01 eV, and energies are taken to zero width. It was relaxed on 7×5×1 k-points, and its energy is on 12×9×1. The DFT code's search for lower electronic states ran on each final structure, and included magnetic ones. HSE06, PBEsol and LDA repeated it as single points on r²SCAN's structures, at 300, 300 and 300 eV. The structures were scaled by 0.998 for PBEsol and 0.989 for LDA, which brings the pure host to that functional's own volume. HSE06 took the coarser mesh, and its energies add r²SCAN's change from that to the finer one. TASK gave band edges alone. There is no spin–orbit coupling, and no vibration or temperature. Neighbours are listed out to 2.88 Å, or to 1.22 times the nearest one's distance if that is more.", "known_errors": "Boundaries of this sort haven't been checked against measurements. Cells half as long again moved 14 faults' energies by 1.2 mJ/m² (0.5%) on average, and at most by 9 (2.5%). A search with about three times the starts changed none of 19 boundaries drawn at random. The effect of strain or of carriers hasn't been checked against measurements.", "fault_energy_mJ_per_m2": {"r2SCAN": 608, "HSE06": 619, "PBEsol": 524, "LDA": 521}, "agreement": "The methods agree on the sign. They span 98, or 17% of their mean size.", "band_edges": {"about": "These are one-electron levels of the repeated cell, with no exciton. Each shift is from the perfect crystal's edge, aligned by the atoms' potentials midway between faults, and a narrowing over the gap means that the bands overlap. r²SCAN looked for the edges at the crystal's valleys and along lines of the plane's zone, and the other functionals took its best k-points, which are in the cell's first two reciprocal vectors. A share is a level's within 4 Å of a fault's middle, where 27% of the atoms lie. A level that the fault binds weakly or repels depends on the faults' spacing. A shift away from the gap comes from the repetition, and a lone fault has none. Against 12 measured falls of an exciton's energy at stacking faults, HSE06's narrowing had a median error of 23% (0.03 eV). It was within 15% for six of seven faults in 4H-SiC and 78% too large for the (4,1) fault, and 31 to 52% too small in GaN, ZnO and GaAs. Other boundaries' levels weren't checked. Cells half as long again moved five narrowings by 0.02 eV (14%) on average, and more than doubled 3C-SiC's, which is polar.", "HSE06": {"perfect_gap_eV": 1.888, "narrowing_eV": 0.32, "last_filled_level": {"shift_eV": 0.261, "share_near_a_fault": 0.63, "k_in_the_plane": [0.0, 0.0]}, "first_empty_level": {"shift_eV": -0.059, "share_near_a_fault": 0.32, "k_in_the_plane": [0.0, 0.0]}}, "r2SCAN": {"perfect_gap_eV": 1.474, "narrowing_eV": 0.31, "last_filled_level": {"shift_eV": 0.237, "share_near_a_fault": 0.63, "k_in_the_plane": [0.0, 0.0]}, "first_empty_level": {"shift_eV": -0.073, "share_near_a_fault": 0.34, "k_in_the_plane": [0.0, 0.0]}}, "TASK": {"perfect_gap_eV": 1.984, "narrowing_eV": 0.419, "last_filled_level": {"shift_eV": 0.319, "share_near_a_fault": 0.66, "k_in_the_plane": [0.0, 0.0]}, "first_empty_level": {"shift_eV": -0.1, "share_near_a_fault": 0.37, "k_in_the_plane": [0.0, 0.0]}}, "agreement_on_the_narrowing": "The methods agree on the sign. They span 0.109, or 31% of their mean size."}, "at_the_fault_r2SCAN": {"energy_for_each_cell_of_the_plane_meV": 765.8, "area_of_that_cell_ang2": 20.19, "on_the_coarser_mesh_mJ_per_m2": 608, "expansion_along_the_normal_ang": 0.017, "nearest_inequivalent_atoms": [{"element": "Ga", "height_ang": -4.9, "neighbours_ang": "2 P at 2.329, 1 P at 2.337, 1 P at 2.342", "bader_charge_e": 0.92}, {"element": "P", "height_ang": -4.86, "neighbours_ang": "2 Ga at 2.329, 1 Ga at 2.357, 1 Ga at 2.362", "bader_charge_e": -0.92}, {"element": "P", "height_ang": -2.96, "neighbours_ang": "2 Ga at 2.325, 1 Ga at 2.337, 1 Ga at 2.342", "bader_charge_e": -0.93}, {"element": "Ga", "height_ang": -2.9, "neighbours_ang": "2 P at 2.325, 1 P at 2.362, 1 P at 2.387", "bader_charge_e": 0.92}, {"element": "P", "height_ang": -0.97, "neighbours_ang": "1 P at 2.210, 2 Ga at 2.353, 1 Ga at 2.387", "bader_charge_e": -0.63}, {"element": "Ga", "height_ang": -0.94, "neighbours_ang": "1 P at 2.342, 2 P at 2.353, 1 Ga at 2.399", "bader_charge_e": 0.64}]}, "perfect_crystal_r2SCAN": {"space_group": "F-43m (216)", "unstrained_cell_to_which_the_indices_refer": {"a_ang": 5.452, "b_ang": 5.452, "c_ang": 5.452, "alpha": 90.0, "beta": 90.0, "gamma": 90.0}, "bulk_modulus_at_fixed_shape_and_sites_GPa": 88, "unstrained_gap_eV": 1.85, "stress_xx_yy_zz_GPa_tension_positive": [-4.7, -3.5, 0.0], "atoms": [{"element": "Ga", "neighbours_ang": "2 P at 2.328, 2 P at 2.349", "bader_charge_e": 0.92}, {"element": "P", "neighbours_ang": "2 Ga at 2.328, 2 Ga at 2.349", "bader_charge_e": -0.92}]}, "structure_r2SCAN": {"space_group": "Pmma (51)", "cell_ang": [[3.778, 0.0, 0.0], [0.0, 5.343, 0.0], [0.0, 0.0, 58.512]], "atoms_ang": ["Ga 1.888 2.877 0.960", "P -0.001 4.238 0.964", "Ga -0.001 0.205 2.916", "P 1.888 1.566 2.907", "Ga 1.888 2.877 4.853", "P -0.001 4.238 4.869", "Ga -0.001 0.206 6.824", "P 1.888 1.566 6.797", "Ga 1.888 2.876 8.738", "P -0.001 4.237 8.783", "Ga -0.001 0.220 10.737", "P 1.888 1.574 10.679", "Ga 1.888 2.753 12.702", "P -0.001 4.156 12.666", "P -0.001 -0.145 14.615", "Ga 1.888 1.258 14.579", "P 1.888 2.437 16.602", "Ga -0.001 3.792 16.544", "P -0.001 -0.226 18.498", "Ga 1.888 1.135 18.543", "P 1.888 2.446 20.484", "Ga -0.001 3.806 20.457", "P -0.001 -0.227 22.412", "Ga 1.888 1.134 22.428", "P 1.888 2.446 24.374", "Ga -0.001 3.806 24.365", "P -0.001 -0.226 26.317", "Ga 1.888 1.135 26.321", "P 1.888 2.446 28.269", "Ga -0.001 3.807 28.269", "P -0.001 -0.226 30.220", "Ga 1.888 1.135 30.216", "P 1.888 2.446 32.163", "Ga -0.001 3.806 32.172", "P -0.001 -0.227 34.125", "Ga 1.888 1.134 34.109", "P 1.888 2.446 36.053", "Ga -0.001 3.806 36.080", "P -0.001 -0.226 38.039", "Ga 1.888 1.135 37.994", "P 1.888 2.437 39.935", "Ga -0.001 3.792 39.993", "P -0.001 -0.145 41.922", "Ga 1.888 1.258 41.958", "Ga 1.888 2.753 43.835", "P -0.001 4.156 43.871", "Ga -0.001 0.220 45.800", "P 1.888 1.574 45.858", "Ga 1.888 2.876 47.799", "P -0.001 4.237 47.754", "Ga -0.001 0.206 49.713", "P 1.888 1.566 49.740", "Ga 1.888 2.877 51.684", "P -0.001 4.238 51.668", "Ga -0.001 0.205 53.621", "P 1.888 1.566 53.630", "Ga 1.888 2.877 55.577", "P -0.001 4.238 55.573", "Ga -0.001 0.205 57.524", "P 1.888 1.565 57.524"]}, "run_times": ["r²SCAN relaxation of the perfect crystal, in the DFT code (2 atoms): 7 s on 8 vCPUs (AMD EPYC).", "a search of a boundary's structures on the learned potential PET-MAD (60 atoms): 73 s on 16 vCPUs (AMD EPYC).", "r²SCAN relaxation of a fault, with single points of it and of the perfect crystal, in the DFT code (60 atoms): 436 s on 16 vCPUs (AMD EPYC).", "r²SCAN relaxation of a fault under its strain or carriers, with single points of it and of the perfect crystal, in the DFT code (60 atoms): 1,502 s on 16 vCPUs (Intel Xeon).", "HSE06 single points on r²SCAN's structures, in the DFT code (60 atoms): 663 s on 16 vCPUs (Intel Xeon).", "PBEsol search for the perfect crystal's volume, in the DFT code (2 atoms): 5 s on 8 vCPUs (AMD EPYC).", "PBEsol single points on r²SCAN's structures, in the DFT code (60 atoms): 130 s on 16 vCPUs (Intel Xeon).", "LDA search for the perfect crystal's volume, in the DFT code (2 atoms): 5 s on 8 vCPUs (AMD EPYC).", "LDA single points on r²SCAN's structures, in the DFT code (60 atoms): 128 s on 16 vCPUs (AMD EPYC).", "TASK single points on r²SCAN's structures, in the DFT code (60 atoms): 829 s on 16 vCPUs (Intel Xeon)."]}